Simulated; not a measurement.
{"formula": "Mg3Ni2Ir3B", "space_group": "P-62m", "property": "plasma frequency and Fermi velocity", "method": {"name": "r²SCAN", "program": "The DFT code and BoltzTraP2 26.3.1", "known_error": "In our tests on 28 metals, its plasma frequencies missed the measured ones by 13% in the median and were mostly too high, most of all in the magnets Fe and FeSn, at 1.7 and 2.6 times the measured."}, "notes": ["BoltzTraP2 interpolated the bands from 168 irreducible k-points. The sums over the Fermi surface are at 300 K, without spin–orbit coupling. The plasma frequency is Drude's, unscreened. All electrons are taken to have one mean free path λ, which isn't calculated. Correlations that make electrons heavier are left out.", "These are the figures of the magnetic order that is given, and can change much with that order.", "The remaining notes are on the crystal's structure and ground state.", "r²SCAN can give a metal moments that are too large, or that the real one lacks, and can choose the wrong order."], "caution": "The crystal's structure or ground state is in some doubt; see the notes after the results.", "values": {"plasma_frequency_eV": 4.07, "rms_fermi_velocity_1e5_m_per_s": 3.79, "resistivity_times_mean_free_path_1e-16_ohm_m2": 12.8, "lowest_plasma_frequency_eV": 3.19, "highest_plasma_frequency_eV": 5.41, "resistivity_times_mean_free_path_along_best_axis_1e-16_ohm_m2": 7.43, "resistivity_times_mean_free_path_along_worst_axis_1e-16_ohm_m2": 19.9, "spin_polarisation_of_current_percent": -1}, "structure": {"cell": {"a": 6.761, "c": 2.958}, "sites": [["Mg", "3f", 0.3927, 0, 0], ["Ni", "2d", "1/3", "2/3", 0.5], ["Ir", "3g", 0.7543, 0, 0.5], ["B", "1a", 0, 0, 0]], "relaxed_in": "r²SCAN", "starting_structure": "a calculated one from the Alexandria database"}, "ground_state": {"method": "r²SCAN", "program": "dft", "energy_above_hull_meV_per_atom": 110, "magnetic_order": "ferromagnetic", "kind_of_order_is_decided_in_this_method": false}, "notes_on_the_results": {"notes": ["The plasma frequency is 3.19 eV in the ab plane and 5.41 along c, with a root mean square of 4.07.", "The resistivity times λ is 19.9 × 10⁻¹⁶ Ω m² in the ab plane and 7.43 along c, with a harmonic mean of 12.8.", "The mean plasma frequency is 2.86 eV for the majority spin and 2.89 eV for the minority spin, which add in squares. In these sums the two spins have 0.19 and 0.39 states per eV and atom, with root-mean-square velocities of 4.67 and 3.28 × 10⁵ m/s. With one relaxation time, the current's spin polarisation is 1%, in favour of the minority spin.", "The remaining notes are on the crystal's structure and ground state.", "The magnetic order is undecided, since the lowest states are too close to rank with confidence."]}, "run_times": {"this_property": ["r²SCAN single point with band energies, 3 runs (9 atoms, 1,088 k-points, spin-polarised): from 11 s (bands at 168 k-points) to 53 s (bands at 320 k-points) on 16 vCPUs, summing to 82 s.", "BoltzTraP2, band interpolation and Boltzmann transport, 2 runs (9 atoms, 18 bands): 19 s (168 irreducible k-points) and 22 s (72 irreducible k-points) on 4 vCPUs (AMD EPYC).", "Together these used 25 vCPU-minutes."]}}